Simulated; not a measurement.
{"formula": "HgBeS2", "space_group": "P-4m2", "property": "elastic stiffness", "method": {"name": "r²SCAN, from the stresses under strains of about 1% with the atoms relaxed, at 0 K", "program": "dft", "known_error": "In our tests of r²SCAN on semiconductors and insulators without moments, the bulk modulus was typically 6% from the measured one (167 crystals), and the shear modulus 4%, mostly too high (57)."}, "notes": ["The constants are the independent ones, in Voigt's notation, with x along a and y in the plane of a and b.", "The first three moduli are a polycrystal's, as Hill's means of Reuss's and Voigt's bounds, and they give the sound speeds and the Debye temperature. The hydrostatic bulk modulus is a single crystal's, in the limit of zero pressure. The minimum conductivity is Cahill's estimate of what vibrations alone would carry in the same solid fully disordered, at high temperature, and isn't the crystal's.", "An elastically stable crystal can still have unstable vibrations.", "The values leave out spin–orbit coupling.", "The remaining notes are on the crystal's structure and ground state.", "The gap in r²SCAN is typically 20 to 30% too narrow, by our tests."], "values": {"bulk_modulus_GPa": 75.2, "shear_modulus_GPa": 30.8, "young_modulus_GPa": 81.4, "poisson_ratio": 0.32, "elastically_stable": true, "elastic_constants_GPa": {"C11": 120, "C12": 35.0, "C13": 62.7, "C33": 121, "C44": 36.2, "C66": 20.7}, "density_g_per_cm3": 5.83, "hydrostatic_bulk_modulus_GPa": 74.6, "bulk_modulus_bounds_GPa": [74.6, 75.8], "shear_modulus_bounds_GPa": [29.6, 32.0], "universal_anisotropy_index": 0.42, "bulk_over_shear_modulus": 2.44, "young_moduli_along_x_y_z_GPa": [87.7, 87.7, 70.5], "linear_compressibilities_along_x_y_z_per_TPa": [5.34, 5.34, 2.72], "longitudinal_sound_speed_km_per_s": 4.47, "transverse_sound_speed_km_per_s": 2.3, "mean_sound_speed_km_per_s": 2.58, "debye_temperature_K": 285, "minimum_lattice_thermal_conductivity_W_per_m_K": 0.7}, "structure": {"cell": {"a": 3.706, "c": 5.678}, "sites": [["Hg", "1a", 0, 0, 0], ["Be", "1c", 0.5, 0.5, 0.5], ["S", "2g", 0, 0.5, 0.3059]], "relaxed_in": "r²SCAN", "starting_structure": "a calculated one from the Open Quantum Materials Database"}, "ground_state": {"method": "r²SCAN", "program": "dft", "energy_above_hull_meV_per_atom": 101, "magnetic_order": "none"}, "run_times": {"this_property": ["r²SCAN relaxation in a fixed cell for the elastic constants, 5 runs (4 atoms, 216 k-points): from 5 s (2 steps) to 25 s (6 steps) on 4 vCPUs (Intel Xeon), summing to 70 s."]}}